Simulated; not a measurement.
{"material": "β-Al₀.₂₅Ga₁.₇₅O₃/β-Al₁.₅In₀.₅O₃ on β-Al₀.₂₅Ga₁.₇₅O₃(−201)", "family": "junctions of β-Ga₂O₃'s alloys", "design": {"substrate": "beta-Al0.25Ga1.75O3", "face": "-201", "first": "beta-Al0.25Ga1.75O3", "second": "beta-Al1.5In0.5O3"}, "junction": "β-Al₀.₂₅Ga₁.₇₅O₃/β-Al₁.₅In₀.₅O₃ on β-Al₀.₂₅Ga₁.₇₅O₃(−201)", "structure": "β-gallia", "substrate": "β-Al₀.₂₅Ga₁.₇₅O₃", "face": "(−201)", "method": {"program": "dft", "version": "0.2.0 for most permittivities and relaxations of superlattices", "settings": "PAW at 520 eV. Each layer is relaxed in r²SCAN as a strained bulk crystal. Its band edges are those of a dielectric-dependent hybrid, which is PBE0 with its share of exact exchange set once to the inverse of the layer's electronic permittivity in r²SCAN. r²SCAN adds the shifts from a finer k-mesh and from spin–orbit coupling. The potentials at the atoms of an r²SCAN superlattice line up the two layers, whose middles are held while the interfaces relax, and the barriers are the mean of its two interfaces'."}, "check_against_measurements": {"summary": "The barrier for electrons was compared with 10 measured junctions of β-(Al,Ga)₂O₃ on β-Ga₂O₃ (Bhuiyan et al., 2020, 2021 and 2023; Wakabayashi et al., 2018), each a valence offset from photoemission plus measured gaps, with up to 52% Al, which was rounded to eighths. Its mean error was 0.07 eV in a value and 0.12 eV in a change between two junctions, but nine of the ten come from one laboratory and are uncertain by 0.15 to 0.2 eV, and four are on (100), which isn't offered here since its calculated value depends by up to 0.2 eV on where the alloy's cell is cut. The barrier for holes, on which the type of alignment rests, failed its check, and the face's effect, alloys with In or more Al, other substrates and the gaps are unchecked.", "properties": {"barrier for electrons": {"bar": "met", "least_change_taken_as_resolved": "0.2 eV"}}, "failed": {"barrier for holes": "an error in a change of 0.133 eV, against a bar of 0.06 and 0.125 for predicting no change"}}, "warnings": "An alloy is one small ordered cell, the interfaces are undoped, and the atoms don't vibrate. Whether a layer could be grown, or would relax its strain, separate or take another structure, is untested.", "definitions": "The barrier for electrons is the second layer's conduction edge less the first's, and that for holes is the first's valence edge less the second's. Of the four methods, the last is the result, and the only one that the check against measurements speaks of. The substrate only sets the lattice in the plane. Strain is positive under tension, against a lattice that in an alloy is interpolated linearly between calculated ones.", "barriers_from_the_first_layer_into_the_second_eV": {"r²SCAN": {"electrons": 0.778, "holes": -0.287}, "HSE06": {"electrons": 0.663, "holes": -0.255}, "dielectric-dependent hybrid": {"electrons": 0.792, "holes": 0.01}, "that hybrid with spin–orbit coupling": {"electrons": 0.792, "holes": 0.011}}, "calculated_alignment": "between straddling and staggered, as one barrier is under 0.1 eV", "layers": [{"material": "β-Al₀.₂₅Ga₁.₇₅O₃", "is_an_ordered_model_of_an_alloy": true, "strains_along_the_cell_vectors_in_the_plane_percent": [0.0, 0.0], "principal_strains_in_the_plane_percent": [0.0, 0.0], "strain_along_the_growth_percent": -0.02, "mean_bonds_A": {"Al–O": 1.944, "Ga–O": 1.994, "Ga–O in tetrahedra": 1.844}, "electronic_permittivity_r2scan": 3.66, "share_of_exact_exchange": 0.273, "orbitals_of_the_edges_r2scan": {"valence": {"O 2p": 0.985, "Ga 4p": 0.006, "Ga 3d": 0.006}, "conduction": {"O 2s": 0.314, "O 2p": 0.026, "Al 3s": 0.04, "Ga 4s": 0.607, "Ga 4p": 0.013}}, "gap_eV": {"r²SCAN": 3.2, "HSE06": 4.341, "dielectric-dependent hybrid": 5.305, "that hybrid with spin–orbit coupling": 5.306}, "structure_before_relaxing_A": {"symbols": ["O", "O", "O", "O", "O", "O", "O", "O", "O", "O", "O", "O", "Al", "Ga", "Ga", "Ga", "Ga", "Ga", "Ga", "Ga"], "cell": [[14.667511, 0.0, 0.0], [0.0, 3.023, 0.0], [3.412467, 0.0, 4.671327]], "positions": [[3.277985, 0.0, 1.013678], [10.61174, 1.5115, 1.013678], [12.998115, 0.0, 1.027692], [5.664359, 1.5115, 1.027692], [8.179389, 0.0, 1.237902], [15.513145, 1.5115, 1.237902], [9.900589, 0.0, 3.433425], [2.566833, 1.5115, 3.433425], [5.081864, 0.0, 3.643635], [12.415619, 1.5115, 3.643635], [14.801993, 0.0, 3.657649], [7.468238, 1.5115, 3.657649], [5.007429, 0.0, 0.028028], [12.341184, 1.5115, 0.028028], [13.07255, 0.0, 4.643299], [5.738794, 1.5115, 4.643299], [14.661235, 0.0, 1.798461], [7.327479, 1.5115, 1.798461], [3.418743, 0.0, 2.872866], [10.752499, 1.5115, 2.872866]]}, "structure_after_relaxing_A": {"symbols": ["O", "O", "O", "O", "O", "O", "O", "O", "O", "O", "O", "O", "Al", "Ga", "Ga", "Ga", "Ga", "Ga", "Ga", "Ga"], "cell": [[14.667511, 0.0, 0.0], [0.0, 3.023, 0.0], [3.418365, 0.0, 4.670332]], "positions": [[3.348426, 0.0, 0.992614], [10.602073, 1.5115, 1.027142], [13.016081, 0.0, 1.026206], [5.652694, 1.5115, 0.965812], [8.155614, -0.0, 1.240711], [15.542007, 1.5115, 1.22541], [9.848646, -0.0, 3.478778], [2.58586, 1.5115, 3.43336], [5.116913, 0.0, 3.625175], [12.385878, 1.5115, 3.645268], [14.798627, 0.0, 3.661733], [7.510431, 1.5115, 3.672366], [5.010356, -0.0, 0.008411], [12.346613, 1.5115, 0.019455], [13.047528, -0.0, 4.664963], [5.772477, 1.5115, 4.653606], [14.671639, 0.0, 1.803417], [7.281745, 1.5115, 1.811604], [3.452459, 0.0, 2.855527], [10.712692, 1.5115, 2.891764]]}}, {"material": "β-Al₁.₅In₀.₅O₃", "is_an_ordered_model_of_an_alloy": true, "strains_along_the_cell_vectors_in_the_plane_percent": [-1.17, -0.4], "principal_strains_in_the_plane_percent": [-1.17, -0.4], "strain_along_the_growth_percent": 1.07, "mean_bonds_A": {"In–O": 2.131, "Al–O": 1.962, "Al–O in tetrahedra": 1.771}, "electronic_permittivity_r2scan": 3.22, "share_of_exact_exchange": 0.311, "orbitals_of_the_edges_r2scan": {"valence": {"O 2p": 0.97, "Al 3p": 0.019}, "conduction": {"O 2s": 0.283, "O 2p": 0.097, "In 5s": 0.315, "In 5p": 0.023, "Al 3s": 0.274, "Al 3p": 0.008}}, "gap_eV": {"r²SCAN": 3.691, "HSE06": 4.75, "dielectric-dependent hybrid": 6.108, "that hybrid with spin–orbit coupling": 6.109}, "structure_before_relaxing_A": {"symbols": ["O", "O", "O", "O", "O", "O", "O", "O", "O", "O", "O", "O", "In", "Al", "In", "Al", "Al", "Al", "Al", "Al"], "cell": [[14.667511, 0.0, 0.0], [0.0, 3.023, 0.0], [3.429886, 0.0, 4.676328]], "positions": [[3.281765, 0.0, 1.014763], [10.61552, 1.5115, 1.014763], [13.001947, 0.0, 1.028792], [5.668191, 1.5115, 1.028792], [8.184005, 0.0, 1.239227], [15.517761, 1.5115, 1.239227], [9.913392, 0.0, 3.437101], [2.579636, 1.5115, 3.437101], [5.09545, 0.0, 3.647536], [12.429206, 1.5115, 3.647536], [14.815632, 0.0, 3.661565], [7.481877, 1.5115, 3.661565], [5.007533, 0.0, 0.028058], [12.341289, 1.5115, 0.028058], [13.089864, 0.0, 4.64827], [5.756108, 1.5115, 4.64827], [14.667941, 0.0, 1.800386], [7.334186, 1.5115, 1.800386], [3.429456, 0.0, 2.875942], [10.763211, 1.5115, 2.875942]]}, "structure_after_relaxing_A": {"symbols": ["O", "O", "O", "O", "O", "O", "O", "O", "O", "O", "O", "O", "In", "Al", "In", "Al", "Al", "Al", "Al", "Al"], "cell": [[14.667511, 0.0, 0.0], [0.0, 3.023, 0.0], [3.416806, 0.0, 4.704077]], "positions": [[3.096877, 0.0, 1.108979], [10.858223, 1.5115, 1.042853], [13.162652, -0.0, 0.911572], [5.690386, 1.5115, 1.185607], [8.042528, 0.0, 1.39754], [15.456831, 1.5115, 1.274427], [10.041789, -0.0, 3.306537], [2.627486, 1.5115, 3.42965], [4.921665, 0.0, 3.792505], [12.393931, 1.5115, 3.51847], [14.98744, -0.0, 3.595098], [7.226094, 1.5115, 3.661224], [4.960251, -0.0, -0.014922], [12.509187, 1.5115, -0.041717], [13.124066, 0.0, 4.718999], [5.57513, 1.5115, 4.745794], [14.709241, -0.0, 1.79662], [7.255773, 1.5115, 1.893977], [3.375076, 0.0, 2.907457], [10.828544, 1.5115, 2.8101]]}}], "superlattice": {"thicknesses_A": {"β-Al₀.₂₅Ga₁.₇₅O₃": 14.0, "β-Al₁.₅In₀.₅O₃": 14.1}, "atoms_held": [1, 4, 7, 10, 13, 16, 19, 22, 25, 28, 31, 34, 37, 40, 43, 46, 49, 52, 55, 58, 61, 64, 67, 70, 73, 76, 79, 82, 85, 88, 91, 94, 97, 100, 103, 106, 109, 112, 115, 118], "structure_before_relaxing_A": {"symbols": ["O", "O", "O", "O", "O", "O", "O", "O", "O", "O", "O", "O", "O", "O", "O", "O", "O", "O", "O", "O", "O", "O", "O", "O", "O", "O", "O", "O", "O", "O", "O", "O", "O", "O", "O", "O", "Al", "Al", "Al", "Ga", "Ga", "Ga", "Ga", "Ga", "Ga", "Ga", "Ga", "Ga", "Ga", "Ga", "Ga", "Ga", "Ga", "Ga", "Ga", "Ga", "Ga", "Ga", "Ga", "Ga", "O", "O", "O", "O", "O", "O", "O", "O", "O", "O", "O", "O", "O", "O", "O", "O", "O", "O", "O", "O", "O", "O", "O", "O", "O", "O", "O", "O", "O", "O", "O", "O", "O", "O", "O", "O", "In", "In", "In", "Al", "Al", "Al", "In", "In", "In", "Al", "Al", "Al", "Al", "Al", "Al", "Al", "Al", "Al", "Al", "Al", "Al", "Al", "Al", "Al"], "cell": [[14.667511, 0.0, 0.0], [0.0, 3.023, 0.0], [5.838002, 0.0, 28.123227]], "positions": [[3.348426, 0.0, 0.992614], [6.766791, 0.0, 5.662946], [10.185156, 0.0, 10.333278], [10.602073, 1.5115, 1.027142], [14.020438, 1.5115, 5.697474], [2.771292, 1.5115, 10.367806], [13.016081, 0.0, 1.026206], [1.766935, 0.0, 5.696538], [5.1853, 0.0, 10.36687], [5.652694, 1.5115, 0.965812], [9.071059, 1.5115, 5.636144], [12.489424, 1.5115, 10.306476], [8.155614, 0.0, 1.240711], [11.573979, 0.0, 5.911043], [14.992344, 0.0, 10.581375], [0.874496, 1.5115, 1.22541], [4.292861, 1.5115, 5.895742], [7.711226, 1.5115, 10.566074], [9.848646, 0.0, 3.478778], [13.267011, 0.0, 8.14911], [16.685376, 0.0, 12.819442], [2.58586, 1.5115, 3.43336], [6.004225, 1.5115, 8.103692], [9.42259, 1.5115, 12.774024], [5.116913, 0.0, 3.625175], [8.535278, 0.0, 8.295507], [11.953643, 0.0, 12.965839], [12.385878, 1.5115, 3.645268], [15.804243, 1.5115, 8.3156], [4.555097, 1.5115, 12.985932], [14.798627, 0.0, 3.661733], [3.549481, 0.0, 8.332065], [6.967846, 0.0, 13.002397], [7.510431, 1.5115, 3.672366], [10.928796, 1.5115, 8.342698], [14.347161, 1.5115, 13.01303], [5.010356, 0.0, 0.008411], [8.428721, 0.0, 4.678743], [11.847086, 0.0, 9.349075], [12.346613, 1.5115, 0.019455], [1.097467, 1.5115, 4.689787], [4.515832, 1.5115, 9.360119], [13.047528, 0.0, 4.664963], [16.465893, 0.0, 9.335295], [5.216747, 0.0, 14.005627], [5.772477, 1.5115, 4.653606], [9.190842, 1.5115, 9.323938], [12.609207, 1.5115, 13.99427], [14.671639, 0.0, 1.803417], [3.422493, 0.0, 6.473749], [6.840858, 0.0, 11.144081], [7.281745, 1.5115, 1.811604], [10.70011, 1.5115, 6.481936], [14.118475, 1.5115, 11.152268], [3.452459, 0.0, 2.855527], [6.870824, 0.0, 7.525859], [10.289189, 0.0, 12.196191], [10.712692, 1.5115, 2.891764], [14.131057, 1.5115, 7.562096], [2.881911, 1.5115, 12.232428], [13.351972, 0.0, 15.119975], [16.768778, 0.0, 19.824052], [5.518073, 0.0, 24.528129], [6.445807, 1.5115, 15.053849], [9.862613, 1.5115, 19.757926], [13.279419, 1.5115, 24.462003], [8.750236, 0.0, 14.922568], [12.167042, 0.0, 19.626645], [15.583848, 0.0, 24.330722], [15.945481, 1.5115, 15.196603], [4.694776, 1.5115, 19.90068], [8.111582, 1.5115, 24.604757], [3.630112, 0.0, 15.408536], [7.046918, 0.0, 20.112613], [10.463724, 0.0, 24.81669], [11.044415, 1.5115, 15.285423], [14.461221, 1.5115, 19.9895], [17.878027, 1.5115, 24.693577], [5.629373, 0.0, 17.317533], [9.046179, 0.0, 22.02161], [12.462985, 0.0, 26.725687], [12.882581, 1.5115, 17.440646], [16.299387, 1.5115, 22.144723], [19.716193, 1.5115, 26.8488], [15.17676, 0.0, 17.803501], [18.593566, 0.0, 22.507578], [7.342861, 0.0, 27.211655], [7.981515, 1.5115, 17.529466], [11.398321, 1.5115, 22.233543], [14.815127, 1.5115, 26.93762], [10.575024, 0.0, 17.606094], [13.99183, 0.0, 22.310171], [17.408636, 0.0, 27.014248], [17.481189, 1.5115, 17.67222], [6.230484, 1.5115, 22.376297], [9.64729, 1.5115, 27.080374], [15.215346, 0.0, 13.996074], [3.964641, 0.0, 18.700151], [7.381447, 0.0, 23.404228], [8.096771, 1.5115, 13.969279], [11.513577, 1.5115, 18.673356], [14.930383, 1.5115, 23.377433], [8.71165, 0.0, 18.729995], [12.128456, 0.0, 23.434072], [9.70726, 0.0, 0.014922], [15.830225, 1.5115, 18.75679], [19.247031, 1.5115, 23.460867], [2.158324, 1.5115, 0.041717], [10.296825, 0.0, 15.807616], [13.713631, 0.0, 20.511693], [17.130437, 0.0, 25.21577], [17.510868, 1.5115, 15.904973], [6.260163, 1.5115, 20.60905], [9.676969, 1.5115, 25.313127], [13.630171, 0.0, 16.918453], [17.046977, 0.0, 21.62253], [5.796272, 0.0, 26.326607], [6.416128, 1.5115, 16.821096], [9.832934, 1.5115, 21.525173], [13.24974, 1.5115, 26.22925]]}, "structure_after_relaxing_A": {"symbols": ["O", "O", "O", "O", "O", "O", "O", "O", "O", "O", "O", "O", "O", "O", "O", "O", "O", "O", "O", "O", "O", "O", "O", "O", "O", "O", "O", "O", "O", "O", "O", "O", "O", "O", "O", "O", "Al", "Al", "Al", "Ga", "Ga", "Ga", "Ga", "Ga", "Ga", "Ga", "Ga", "Ga", "Ga", "Ga", "Ga", "Ga", "Ga", "Ga", "Ga", "Ga", "Ga", "Ga", "Ga", "Ga", "O", "O", "O", "O", "O", "O", "O", "O", "O", "O", "O", "O", "O", "O", "O", "O", "O", "O", "O", "O", "O", "O", "O", "O", "O", "O", "O", "O", "O", "O", "O", "O", "O", "O", "O", "O", "In", "In", "In", "Al", "Al", "Al", "In", "In", "In", "Al", "Al", "Al", "Al", "Al", "Al", "Al", "Al", "Al", "Al", "Al", "Al", "Al", "Al", "Al"], "cell": [[14.667511, 0.0, 0.0], [0.0, 3.023, 0.0], [5.838002, 0.0, 28.123227]], "positions": [[3.274669, 0.0, 0.931537], [6.766791, 0.0, 5.662946], [10.173281, 0.0, 10.343122], [10.741781, 1.5115, 1.05693], [14.020438, 1.5115, 5.697474], [2.796269, 1.5115, 10.318933], [13.103434, 0.0, 0.946906], [1.766935, 0.0, 5.696538], [5.178792, 0.0, 10.404153], [5.573612, 1.5115, 0.904378], [9.071059, 1.5115, 5.636144], [12.46952, 1.5115, 10.28903], [7.993549, 0.0, 1.314291], [11.573979, 0.0, 5.911043], [15.00226, 0.0, 10.602552], [0.949681, 1.5115, 1.216935], [4.292861, 1.5115, 5.895742], [7.691152, 1.5115, 10.556376], [9.845507, 0.0, 3.464018], [13.267011, 0.0, 8.14911], [16.910931, 0.0, 12.715116], [2.606011, 1.5115, 3.437156], [6.004225, 1.5115, 8.103692], [9.346121, 1.5115, 12.777375], [5.120425, 0.0, 3.583875], [8.535278, 0.0, 8.295507], [11.839356, 0.0, 13.05952], [12.402783, 1.5115, 3.658252], [15.804243, 1.5115, 8.3156], [4.682311, 1.5115, 13.034562], [14.80967, 0.0, 3.648132], [3.549481, 0.0, 8.332065], [7.057223, 0.0, 13.049376], [7.494395, 1.5115, 3.702864], [10.928796, 1.5115, 8.342698], [14.156217, 1.5115, 12.970546], [4.938119, 0.0, -0.043077], [8.428721, 0.0, 4.678743], [11.830043, 0.0, 9.341921], [12.451395, 1.5115, -0.073688], [1.097467, 1.5115, 4.689787], [4.530262, 1.5115, 9.345375], [13.062446, 0.0, 4.665312], [16.465893, 0.0, 9.335295], [5.318006, 0.0, 14.053843], [5.76055, 1.5115, 4.655815], [9.190842, 1.5115, 9.323938], [12.469127, 1.5115, 14.099929], [14.732744, 0.0, 1.773741], [3.422493, 0.0, 6.473749], [6.851571, 0.0, 11.192711], [7.135045, 1.5115, 1.868452], [10.70011, 1.5115, 6.481936], [14.089656, 1.5115, 11.117239], [3.439128, 0.0, 2.798299], [6.870824, 0.0, 7.525859], [10.221767, 0.0, 12.21788], [10.737996, 1.5115, 2.913003], [14.131057, 1.5115, 7.562096], [3.084482, 1.5115, 12.148018], [13.417002, 0.0, 15.174936], [16.768778, 0.0, 19.824052], [5.521231, 0.0, 24.515687], [6.31611, 1.5115, 15.047451], [9.862613, 1.5115, 19.757926], [13.221748, 1.5115, 24.524834], [8.673905, 0.0, 14.992377], [12.167042, 0.0, 19.626645], [15.569569, 0.0, 24.31502], [16.045026, 1.5115, 15.217541], [4.694776, 1.5115, 19.90068], [8.110348, 1.5115, 24.63395], [3.793574, 0.0, 15.344279], [7.046918, 0.0, 20.112613], [10.439785, 0.0, 24.769787], [10.977495, 1.5115, 15.307885], [14.461221, 1.5115, 19.9895], [17.877654, 1.5115, 24.690084], [5.649947, 0.0, 17.359934], [9.046179, 0.0, 22.02161], [12.237592, 0.0, 26.827699], [12.883537, 1.5115, 17.45045], [16.299387, 1.5115, 22.144723], [19.789542, 1.5115, 26.833631], [15.191048, 0.0, 17.824671], [18.593566, 0.0, 22.507578], [7.446445, 0.0, 27.132439], [7.98661, 1.5115, 17.507798], [11.398321, 1.5115, 22.233543], [14.670147, 1.5115, 26.934176], [10.573899, 0.0, 17.62248], [13.99183, 0.0, 22.310171], [17.330326, 0.0, 26.9728], [17.521919, 1.5115, 17.630927], [6.230484, 1.5115, 22.376297], [9.827617, 1.5115, 27.097719], [15.275481, 0.0, 14.03273], [3.964641, 0.0, 18.700151], [7.397607, 0.0, 23.408748], [7.999118, 1.5115, 14.05805], [11.513577, 1.5115, 18.673356], [14.913916, 1.5115, 23.385019], [8.698422, 0.0, 18.732339], [12.128456, 0.0, 23.434072], [9.621689, 0.0, -0.016614], [15.846797, 1.5115, 18.757396], [19.247031, 1.5115, 23.460867], [2.298132, 1.5115, -0.062392], [10.239823, 0.0, 15.845385], [13.713631, 0.0, 20.511693], [17.113987, 0.0, 25.175759], [17.646772, 1.5115, 15.848375], [6.260163, 1.5115, 20.60905], [9.70183, 1.5115, 25.322073], [13.647233, 0.0, 16.96738], [17.046977, 0.0, 21.62253], [5.864024, 0.0, 26.29551], [6.397703, 1.5115, 16.822231], [9.832934, 1.5115, 21.525173], [13.061525, 1.5115, 26.314333]]}}, "run_times": ["r²SCAN relaxation of a strained layer in the DFT code (20 atoms): 23 s on 16 vCPUs (AMD EPYC).", "r²SCAN bands and permittivity of a strained layer in the DFT code (20 atoms): 170 s on 16 vCPUs (AMD EPYC).", "r²SCAN, HSE06, dielectric-dependent hybrid and spin–orbit levels of a strained layer in the DFT code (20 atoms): 83 s on 16 vCPUs (AMD EPYC).", "r²SCAN relaxation of a strained layer in the DFT code (20 atoms): 38 s on 16 vCPUs (Intel Xeon).", "r²SCAN bands and permittivity of a strained layer in the DFT code (20 atoms): 71 s on 16 vCPUs (Intel Xeon).", "r²SCAN, HSE06, dielectric-dependent hybrid and spin–orbit levels of a strained layer in the DFT code (20 atoms): 92 s on 16 vCPUs (AMD EPYC).", "r²SCAN relaxation of the superlattice (120 atoms): 59 s on 16 vCPUs (AMD EPYC)."]}